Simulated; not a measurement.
{"formula": "TiCrRhGa", "space_group": "F-43m", "property": "band gap", "method": {"name": "HSE06, without phonons or spin–orbit coupling", "program": "dft", "known_error": "In our tests HSE06 and r²SCAN disagreed on which magnets are half-metals, as on Co₂MnSi and Co₂FeSi, and we have no test of one spin's gap against measurement."}, "notes": ["HSE06 exaggerates a metal's splitting of the spins, and can make a half-metal of one that really has no such gap, or no moments.", "The remaining notes are on the crystal's structure and ground state.", "r²SCAN puts the magnetic metals Cr, Fe and Co too low in energy beside many of their compounds, so one that has been made can seem unstable, most of all where that element is among its competing phases.", "r²SCAN can give a metal moments that are too large, or that the real one lacks, and can choose the wrong order."], "values": {"band_gap_eV": 0.0, "gap_of_one_spin_eV": 1.47}, "structure": {"cell": {"a": 6.141}, "sites": [["Ti", "4a", 0, 0, 0], ["Cr", "4c", 0.25, 0.25, 0.25], ["Rh", "4d", 0.75, 0.75, 0.75], ["Ga", "4b", 0.5, 0.5, 0.5]], "relaxed_in": "r²SCAN", "starting_structure": "a calculated one from the Open Quantum Materials Database"}, "ground_state": {"method": "r²SCAN", "program": "dft", "energy_above_hull_meV_per_atom": 85, "band_gap_eV": 0.0, "magnetic_order": "ferromagnetic"}, "notes_on_the_results": {"notes": ["It is a half-metal in HSE06: the minority spin has a gap of 1.47 eV, with the Fermi level about 1.2 eV above the gap's lower edge.", "In r²SCAN it isn't a half-metal."]}, "run_times": {"this_property": ["HSE06 single point with band energies (4 atoms, 6×6×6 k-mesh, bands at 7 k-points, spin-polarised): 21 s on 16 vCPUs (AMD EPYC).", "HSE06 single point (4 atoms, 6×6×6 k-mesh, spin-polarised): 17 s on 16 vCPUs (Intel Xeon).", "Together these used 10 vCPU-minutes."]}}